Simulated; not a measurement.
{"formula": "InCrSn2Cl8", "space_group": "P-1", "property": "refractive index and optical absorption", "method": {"name": "r²SCAN+U+rVV10 by independent particles, moved to HSE06's gap, without excitons, local fields, phonons or spin–orbit coupling", "program": "dft", "known_error": "We have no test on magnets, and in our tests on 54 other crystals with direct gaps over 1.2 eV, it missed the refractive index measured below the gap by 3% on average."}, "notes": ["In a magnet one shift for all transitions is crude, and those within an ion's own shell, which colour many such crystals, are missing.", "The onsets share the error of HSE06's gap. In our tests on 44 magnetic insulators of 3d metals, HSE06 missed the measured gap, mostly an edge of absorption, by 0.7 eV on average, and was usually too wide.", "Coordinates of k are in the reciprocal axes of the conventional cell.", "The remaining notes are on the crystal's structure and ground state.", "In our tests on five chlorides and bromides, the gap in r²SCAN with a U was up to 1.5 eV too narrow.", "r²SCAN+U+rVV10 can choose the wrong magnetic order, or give one to a crystal that really has none."], "caution": "The crystal's structure or ground state is in some doubt; see the notes after the results.", "values": {"refractive_index_at_long_wavelengths": 2.1, "electronic_permittivity": 4.43, "refractive_index_at_589_nm": 2.2, "refractive_index_at_589_nm_by_polarisation": {"at 40° from a": 2.13, "at 43° from c": 2.19, "at 47° from c": 2.27}, "birefringence_at_long_wavelengths": 0.117, "birefringence_at_589_nm": 0.137, "abbe_number": null, "onset_of_direct_absorption_at_1_per_μm_eV": 2.85, "onset_above_band_gap_eV": 0.18, "onset_of_direct_absorption_at_10_per_μm_eV": 4.31, "direct_absorption_at_589_nm_per_μm": 0, "efficiency_of_an_ideal_solar_cell_0.5_μm_thick_by_direct_absorption_percent": 5.9}, "structure": {"cell": {"a": 6.346, "b": 6.501, "c": 8.179, "alpha": 89.26, "beta": 70.99, "gamma": 97.8}, "sites": [["In", "1a", 0, 0, 0], ["Cr", "1b", 0, 0, 0.5], ["Sn", "2i", 0.3593, 0.4599, 0.2733], ["Cl", "2i", 0.1013, 0.7115, 0.6142], ["Cl", "2i", 0.21, 0.2179, 0.6351], ["Cl", "2i", 0.2526, 0.5634, 0.0046], ["Cl", "2i", 0.3261, 0.0401, 0.245]], "relaxed_in": "r²SCAN+U+rVV10 (U = 1 eV on Cr)", "starting_structure": "a calculated one from the Alexandria database"}, "ground_state": {"method": "r²SCAN+U+rVV10", "program": "dft", "energy_above_hull_meV_per_atom": 49, "magnetic_order": "ferromagnetic", "kind_of_order_is_decided_in_this_method": false}, "notes_on_the_results": {"notes": ["Every transition is moved up by 0.83 eV, which makes the least direct gap 2.74 eV, as in HSE06. The band gap in HSE06 is 2.67 eV, and without a phonon or the flip of a spin nothing is absorbed between the two.", "The transition across r²SCAN+U+rVV10's least direct gap, at the zone-boundary point k = (0.5, 0, 0.5), is weak: its Kane energy 2|p|²/m is 0.07 eV, as a mean over polarisations. The first transition at that point whose mean Kane energy is 1 eV or more lies 2.33 eV higher.", "Some polarisation reaches 1 per μm at 2.78 eV, and each has done so by 3.59 eV. But they don't all reach it at once until 3.80 eV.", "Up to 10 eV, the mean ε₂, smoothed by 0.1 eV, has a peak of 7.7 at 6.5 eV.", "The mean index rises by 0.0838 from 656 to 486 nm, for an Abbe number of 14.3, which doesn't count, since the crystal absorbs at or near those wavelengths.", "Sunlight (AM1.5G) offers 4.3 mA/cm² above the band gap of 2.67 eV, of which a film 500 nm thick on a mirror, with no reflection at its front, absorbs 2.7 by direct transitions. With only the radiative loss of a perfect absorber with that gap, a film's efficiency would be 5.9%.", "The remaining notes are on the crystal's structure and ground state.", "The crystal's relaxation moved far from the starting structure.", "The magnetic order is undecided, since the lowest states are too close to rank with confidence.", "The gap depends on the order: in r²SCAN+U+rVV10 and on the same k-points, another state, with opposed spins and no net moment, has a gap that is 0.08 eV wider."]}, "run_times": {"this_property": ["HSE06 single point with band energies (12 atoms, 24 k-points, bands at 7 k-points, spin-polarised): 47 s on 16 vCPUs (Intel Xeon).", "r²SCAN+U+rVV10 single point with independent-particle optics (12 atoms, 144 k-points, 72-point k-mesh for the optics, 120 bands, k·p interpolation between the k-points, spin-polarised): 1.7 min on 16 vCPUs (Intel Xeon).", "r²SCAN+U+rVV10 single point with independent-particle optics (12 atoms, 144 k-points, 1 k-point for the optics, 27 empty bands, spin-polarised): 1.7 min on 16 vCPUs (Intel Xeon).", "Together these used 67 vCPU-minutes."]}}